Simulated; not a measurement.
{"formula": "YAu4Sn", "space_group": "P6/mmm", "property": "Mössbauer parameters", "of": {"nucleus": "197Au"}, "method": {"name": "r²SCAN", "program": "our DFT code", "known_error": "Those of linear gold(I) were 11 to 38% too small, and those of square-planar gold(III) up to 1.9 mm/s off, most of all where the measured one is near zero."}, "notes": ["Spin–orbit coupling is left out, which can move the gradients at and beside Au and Sn. In our tests it moved some heavy elements' by next to nothing, and Bi's in Bi₂Se₃ by over half.", "The line was fitted to shifts from −1.47 to +2.45 mm/s, so one outside that range may be further off."], "structure": {"cell": {"a": 4.763, "c": 6.334}, "sites": [["Y", "1a", 0, 0, 0], ["Au", "4h", "1/3", "2/3", 0.2471], ["Sn", "1b", 0, 0, 0.5]], "relaxed_in": "r²SCAN", "starting_structure": "a calculated one from the Alexandria database"}, "values": {"sites": {"Au": {"isomer_shift_mm_per_s": null, "quadrupole_splitting_mm_per_s": 1.9, "Vzz_1e21_V_per_m2": 17.9, "asymmetry": 0, "Vzz_axis": "along c"}}}, "ground_state": {"method": "r²SCAN", "program": "our DFT code", "energy_above_hull_meV_per_atom": 81, "magnetic_order": "none"}, "repeats": [{"of": "a Mössbauer calculation", "report": ["Where the record gives no value, any figure that this repeat has for it isn't a value either.", "Mössbauer parameters of ¹⁹⁷Au, by VASP in r²SCAN, for the crystal at rest and without moments. Every atom is held where it was in our DFT code's calculation of the quadrupole splitting.", "Au: quadrupole splitting +2.16 mm/s, from Vzz = +20.4 along c and η = 0.", "The isomer shift isn't repeated, since VASP gives no density at a nucleus.", "Vzz is in 10²¹ V/m², and the splitting is for Q = +547 mb.", "Spin–orbit coupling is left out, which can move the gradients at and beside Au and Sn.", "The number of sites follows from the structure, which the repeat holds, so it isn't checked.", "In our repeats of about 150 crystals, VASP's gradients of over 10²¹ V/m² at Os to Hg differed in size from those of our DFT code by a median 19%, and were the larger four times in five."]}], "notes_on_the_results": {"notes": ["The parameters are for atoms at rest. Velocities are for the γ ray of 77.3 keV. The splitting has the sign of eQVzz, for the ground level's tabulated quadrupole moment Q of +547 mb (Stone, IAEA, INDC(NDS)-0833, 2021).", "At Au the isomer shift comes out as +2.95 mm/s.", "By Löwdin's projections in our DFT code, Au's d orbitals hold 9.70 electrons, and dxy + dx²−y² − (dxz + dyz)/2 − dz² is −0.04, with z along the axis of Vzz. These counts move charge from anions to cations, so they compare only between sites with like neighbours, and to about 0.03 electron. A positive imbalance makes Vzz more positive, but uneven p orbitals, which aren't counted, often outweigh it.", "The isomer shift is against a source in Pt, from the density at the nucleus by a straight line that is fitted to the measured shifts of 12 sites. It misses those by nearly a fifth of their range, so the shift isn't given as a value."]}, "run_times": {"this_property": ["Our DFT code, r²SCAN single point with electric field gradients (6 atoms, 3,757 k-points): 84 s on 4 vCPUs (Intel Xeon).", "Our DFT code, r²SCAN single point with electric field gradients on a coarser k-mesh as a check (6 atoms, 1,960 k-points): 32 s on 4 vCPUs (Intel Xeon).", "Our DFT code, r²SCAN single point (6 atoms, 968 k-points): 13 s on 4 vCPUs (AMD EPYC).", "Together these used 8.6 vCPU-minutes."]}}